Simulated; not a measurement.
{"formula": "C18H26CuN4O8S2", "space_group": "P-1", "property": "Bader charges", "method": {"name": "r²SCAN+rVV10, with Bader's analysis of the density", "program": "our DFT code", "known_error": "In our tests on over 100 crystals, our DFT code's and VASP's mean charges of an element differed by 0.01 e in the median, and by about 0.3 e at most, in perchlorates, where our DFT code's match a calculation with all the electrons."}, "notes": ["Sites are numbered by element in the order of the structure's list, and are given only where an element's atoms differ by 0.05 e or more.", "A Bader charge is not an oxidation state: in a salt it's usually smaller, and in an alloy it also counts how the atoms share the space.", "Our own script averages the atoms' charges, and gives any maximum of the density on a bond between two like atoms of a non-metal or metalloid to those atoms.", "The remaining notes are on the crystal's structure and ground state.", "r²SCAN binds monovalent Cu in oxides too weakly against divalent Cu and the metal, by about 0.1 eV for each Cu atom in our test against measurement. So it makes Cu₂O unstable against CuO and Cu, though the real one is stable.", "Without a U, the gap in r²SCAN+rVV10 of a compound with moments on an open d shell can be several times too narrow.", "r²SCAN+rVV10 can choose the wrong magnetic order, or give one to a crystal that really has none."], "caution": "The crystal's structure or ground state is in some doubt; see the notes after the results.", "values": {"mean_charges_e": {"N": -1.26, "H": 0.14, "Cu": 1.2, "C": 0.25, "O": -1.37, "S": 3.38}, "charges_of_unlike_sites_e": {"N1": -1.32, "N2": -1.21, "H1": 0.04, "H2": 0.07, "H3": 0.12, "H4": 0.08, "H5": 0.08, "H6": 0.07, "H7": 0.1, "H8": 0.07, "H9": 0.05, "H10": 0.47, "H11": 0.47, "H12": 0.08, "H13": 0.08, "C1": 1.48, "C2": 0.31, "C3": 0.32, "C4": 0.0, "C5": -0.02, "C6": 0.35, "C7": -0.2, "C8": -0.03, "C9": -0.02, "O1": -1.22, "O2": -1.42, "O3": -1.41, "O4": -1.41}, "mean_basin_volumes_Å3": {"N": 12.0, "H": 5.5, "Cu": 9.9, "C": 9.5, "O": 16.8, "S": 5.1}}, "structure": {"cell": {"a": 6.855, "b": 8.364, "c": 9.419, "alpha": 86.9, "beta": 77.57, "gamma": 83.95}, "sites": [["N", "2i", 0.0182, 0.7746, 0.6172], ["N", "2i", 0.2832, 0.8876, 0.9793], ["H", "2i", -0.0223, 0.4725, 0.3367], ["H", "2i", 0.0465, 0.7824, 0.3914], ["H", "2i", 0.1186, 0.9775, 0.6751], ["H", "2i", 0.1663, 0.3863, 0.4309], ["H", "2i", 0.1721, 0.6243, 0.1257], ["H", "2i", 0.1932, 0.3531, 0.2431], ["H", "2i", 0.1938, 0.3523, 0.0243], ["H", "2i", 0.2161, 0.8949, 0.4558], ["H", "2i", 0.2561, 0.6835, 0.4551], ["H", "2i", 0.3158, 0.886, 0.0803], ["H", "2i", 0.3705, 0.966, 0.913], ["H", "2i", 0.4643, 0.8052, 0.7077], ["H", "2i", 0.483, 0.5374, 0.6073], ["Cu", "1a", 0, 0, 0], ["C", "2i", 0.0259, 0.8793, 0.7152], ["C", "2i", 0.0864, 0.3686, 0.3456], ["C", "2i", 0.1406, 0.7852, 0.471], ["C", "2i", 0.2441, 0.6023, 0.0134], ["C", "2i", 0.2558, 0.4516, 0.957], ["C", "2i", 0.3154, 0.7308, 0.9232], ["C", "2i", 0.3399, 0.4283, 0.8103], ["C", "2i", 0.4054, 0.7062, 0.7777], ["C", "2i", 0.4169, 0.5546, 0.7212], ["O", "2i", 0.0656, 0.1285, 0.1543], ["O", "2i", 0.1378, 0.1858, 0.8091], ["O", "2i", 0.3648, 0.259, 0.5828], ["O", "2i", 0.4978, 0.1294, 0.7857], ["S", "2i", 0.3362, 0.2368, 0.7399]], "relaxed_in": "r²SCAN+rVV10", "starting_structure": "a measured one from the Crystallography Open Database"}, "ground_state": {"method": "r²SCAN+rVV10", "program": "our DFT code", "energy_above_hull_meV_per_atom": 191, "magnetic_order": "ferromagnetic", "kind_of_order_is_decided_in_this_method": false}, "notes_on_the_results": {"notes": ["The remaining notes are on the crystal's structure and ground state.", "Its volume ends 6% smaller than in the measured structure from which it began. The calculation leaves out thermal and zero-point expansion.", "The magnetic order is undecided, since the lowest states are too close to rank with confidence.", "The gap depends on the order: in r²SCAN+rVV10 and on the same k-points, another state, with opposed spins and no net moment, has a gap that is 0.08 eV wider."]}, "run_times": {"this_property": ["Our DFT code, r²SCAN+rVV10 single point with Bader charges (59 atoms, 96 k-points, spin-polarised): 3.3 min on 16 vCPUs (AMD EPYC)."]}}